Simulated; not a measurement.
{"formula": "Ba2Pd3In", "space_group": "R-3m", "property": "electric field gradients and quadrupole couplings", "method": {"name": "r²SCAN", "program": "our DFT code", "known_error": "In our tests on 74 crystals, 83 quadrupole couplings of various elements lay typically 10% from the measured ones, and within 25% four times in five, though small ones can be far off."}, "notes": ["The gradients are for atoms at rest. Vzz is the tensor's principal value of largest size. A coupling is the size of eQVzz/h, for the isotope's tabulated quadrupole moment Q (Stone, IAEA, INDC(NDS)-0833, 2021).", "Spin–orbit coupling is left out, which can move the gradients at and beside In. In our tests it moved some heavy elements' by next to nothing, and Bi's in Bi₂Se₃ by over half.", "The gradient at Pd is what is left of large parts that cancel. In our repeats of gradients over 0.3 × 10²¹ V/m² that passed our other checks, our DFT code's and VASP's sizes differed by over a quarter at 3 of 36 sites of Pd and 12 of 55 of Pt."], "caution": "Some of these results are doubtful; see the notes after them.", "values": {"sites": {"Ba": {"Vzz_1e21_V_per_m2": 4.39, "asymmetry": 0.0, "isotope": "137Ba", "quadrupole_coupling_size_MHz": 25.0, "highest_NQR_line_MHz": 12.5}, "Pd": {"Vzz_1e21_V_per_m2": -8.2, "asymmetry": 0.43, "isotope": "105Pd", "quadrupole_coupling_size_MHz": 131, "highest_NQR_line_MHz": 38.0}, "In": {"Vzz_1e21_V_per_m2": -4.31, "asymmetry": 0.0, "Vzz_axis": "along c", "isotope": "115In", "quadrupole_coupling_size_MHz": 80.5, "highest_NQR_line_MHz": 13.4}}}, "structure": {"cell": {"a": 6.078, "c": 13.321}, "sites": [["Ba", "6c", 0, 0, 0.3718], ["Pd", "9d", 0.5, 0, 0.5], ["In", "3a", 0, 0, 0]], "relaxed_in": "r²SCAN", "starting_structure": "a calculated one from the Alexandria database"}, "ground_state": {"method": "r²SCAN", "program": "our DFT code", "energy_above_hull_meV_per_atom": 75, "magnetic_order": "none"}, "notes_on_the_results": {"notes": ["By Löwdin's projections, In's p orbital along the axis of Vzz holds 0.83 electrons, and the two across it 0.74 each on average. These counts move charge from anions to cations, so they compare only between sites with like neighbours, and to about 0.03 electron. In our tests an imbalance of under 0.2 electron followed the gradient poorly.", "At Ba and Pd, a coarser mesh of k-points may change the gradient by up to a quarter, or by 0.04 × 10²¹ V/m² where it is small."]}, "run_times": {"this_property": ["Our DFT code, r²SCAN single point with electric field gradients (6 atoms, 15×15×15 k-mesh): 17 s on 16 vCPUs (AMD EPYC).", "Our DFT code, r²SCAN single point with electric field gradients (6 atoms, 11×11×11 k-mesh): 20 s on 4 vCPUs (AMD EPYC).", "Our DFT code, r²SCAN single point (6 atoms, 676 k-points): 16 s on 4 vCPUs (AMD EPYC).", "Together these used 6.9 vCPU-minutes."]}}